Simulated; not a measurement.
{"formula": "Co2SiO4", "space_group": "Pnma", "property": "sound speeds, the Debye temperature, and rough estimates of the thermal conductivity", "method": {"name": "Christoffel's equation for sound, starting from the crystal as relaxed in vdW-DF-cx", "program": "VASP 6.6.1", "in_general": "The elastic constants, from strained cells in the ground state's own method, give the speeds and the Debye temperature. Cahill's model gives the conductivity of a glass, and Slack's formula a rough one for the crystal, with no scattering calculated and the anharmonicity guessed from Poisson's ratio. In our test on 51 measured crystals, with r²SCAN's elastic constants, Slack's was typically off by a factor of 2.6, either way. The ground state's own program gives the stresses. Our own scripts fit the elastic constants to them, and apply the published formulas.", "caveats": ["The ground state's runs didn't search the filling of the open d or f shell, so a state of lower energy, perhaps with a gap, may have been missed."]}, "values": {"longitudinal_sound_speed_of_a_polycrystal_in_km/s": null, "shear_sound_speed_of_a_polycrystal_in_km/s": null, "Debye_mean_of_the_sound_speeds_in_km/s": null, "highest_sound_speed_in_any_direction_in_km/s": null, "lowest_sound_speed_in_any_direction_in_km/s": null, "acoustic_impedance_of_a_polycrystal_in_MRayl": null, "Debye_temperature_from_the_elastic_constants_in_K": null, "least_lattice_thermal_conductivity_at_300_K_by_Cahill's_model_in_W/(m_K)": null, "lattice_thermal_conductivity_at_300_K_by_Slack's_formula_in_W/(m_K)": null}, "structure": {"cell": {"a": 9.952, "b": 5.86, "c": 4.85}, "sites": [["Co", "4a", 0, 0, 0], ["Co", "4c", 0.2326, 0.25, 0.493], ["Si", "4c", 0.4075, 0.25, 0.9265], ["O", "4c", 0.0611, 0.25, 0.7133], ["O", "4c", 0.4087, 0.25, 0.2638], ["O", "8d", 0.1639, 0.526, 0.2779]], "relaxed_in": "vdW-DF-cx", "starting_structure": "a measured one from the Crystallography Open Database"}, "notes_on_the_results": {"notes": ["Sound, from the elastic constants by VASP's vdW-DF-cx: not settled, since a strained cell's calculation failed."]}, "run_times": {"this_calculation": ["The learned potential PET-OMat, finite-difference Hessian to precondition DFT's relaxation, 6 runs (28 atoms): 11 to 12 s each on 4 vCPUs (Intel Xeon), summing to 67 s.", "VASP, vdW-DF-cx relaxation in a fixed cell for the elastic constants, 5 runs (28 atoms, 720 k-points, spin-polarised): from 6.1 h (4 steps) to 9.5 h (5 steps) on 32 vCPUs, summing to 38 h.", "VASP, vdW-DF-cx relaxation in a fixed cell for the elastic constants, unfinished (28 atoms, 720 k-points, spin-polarised): 10 h on 32 vCPUs (AMD EPYC).", "Together these used 1531 vCPU-hours."]}}